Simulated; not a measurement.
{"reaction": "W(OtBu)6 + H2O → W(OH)(OtBu)5 + tBuOH", "what": "Exchange of OtBu in hexakis(tert-butoxo)tungsten with H2O, in the gas", "ligands": {"OtBu": "tert-butoxo", "OH": "hydroxo"}, "about": "Each species is calculated as one uncharged molecule in vacuum, in its lowest form found, whatever its form in a real solid, liquid or vapour. Molecules are chosen to fill series, and some have never been made.", "series": ["Exchange of X in WX6 with H2O, in the gas"], "method": {"program": "The DFT code, in Gaussian basis sets, with all electrons and scalar relativity (X2C).", "structures": "Shapes, conformers and spins were searched with the learned potential OrbMol-v2. The lowest few of each spin were then relaxed in PBE0-D3(BJ), which also gave the harmonic vibrations. That used x2c-TZVPPall on C and H, and the energies' basis on other atoms.", "energies": "Single points on those structures, each with a search for lower electronic states, in x2c-TZVPPall (quadruple zeta from K on) with added diffuse functions, and with no counterpoise correction. Open shells are unrestricted, and so is a singlet where that lowers it. Each species has the spin that is lowest in ωB97M-V, which is the main method. ωB97M(2) is a double hybrid.", "thermal_terms": "An ideal gas at 1 bar, of rigid rotors with PBE0-D3(BJ)'s unscaled harmonic vibrations. The entropy of modes under about 100 cm⁻¹ is damped by Grimme's formula. Only one conformer counts, so entropies and free energies of floppy molecules are rough. All the methods share these terms, and the spin–orbit shift.", "charges_and_bond_orders": "Intrinsic charges and spin populations come from the DFT code's own form of intrinsic atomic orbitals, and bond orders are Wiberg–Mayer indices in similar orbitals.", "spin_orbit_coupling": "Its shift is that of self-consistent two-component PBE0, in a triple-zeta basis with spin–orbit core potentials on heavy atoms. A light degenerate radical has its first-order lowering instead, and a free F, Cl or Br atom has its hydride's shift plus that lowering (an atom's from the DFT code's built-in PBE atom)."}, "check_against_measurements": "This reaction counts as unchecked, as the check had too few cases like it. On 30 measured exchange enthalpies (nearly all the mean, per ligand, of replacing all of a centre's halides, methyls or hydrides with HF or water), ωB97M-V is off by a mean of 5 kJ/mol (11%), and passes the marks that were set beforehand.", "check_of_the_search": "Of 139 random reactions that were searched again, with 2.5 times the effort and other random starts, 0 of 263 species and 2 of 32 saddles came out over 4 kJ/mol lower. The largest fall in a barrier was 41 kJ/mol (13%). The reaction enthalpies moved by a mean of 0.1 kJ/mol (0.04%). That leaves out 1 whose repeat hadn't ended.", "products_less_reactants": {"enthalpy_at_298_K_kJ_per_mol": {"ωB97M-V": 2.5, "PBE0-D3(BJ)": -0.5, "r²SCAN-D4": -5.3, "ωB97M(2)": 1.1}, "agreement": "The 4 values leave its sign open, as at least one is within 4 kJ/mol of zero. They span 8 kJ/mol.", "its_parts_kJ_per_mol": {"ωB97M-V electronic energy": 1.3, "spin–orbit shift": 0.0, "PBE0-D3(BJ) zero-point energy": 4.9, "heating to 298 K": -3.7}, "PBE0-D3(BJ)_entropy_at_298_K_J_per_mol_K": 49, "ωB97M-V_Gibbs_energy_at_1_bar_kJ_per_mol": {"298 K": -12, "500 K": -23, "700 K": -33}, "D3(BJ)_dispersion's_part_of_PBE0's_value_kJ_per_mol": 33.8}, "barrier": {"path": "One step, in the reactant's spin, in which one molecule of the co-reactant binds to the centre, and passes a hydrogen to the leaving ligand's donor atom. No other mechanism was searched, and one may be faster. Any complex of the two reactants isn't calculated here. Where a Lewis acid meets a base such as NH3 or H2O, the barrier from their complex can be higher by 100 kJ/mol or more.", "search": "It's the lowest found in 48 tries with the learned potential OrbMol-v2, refined in PBE0-D3(BJ). Only the potential's own saddle, which lies close by, was followed downhill to both sides.", "check_against_measurements": "This kind of step is unchecked, as the check had no such case. A check on 9 measured activation energies (of β-hydride elimination from alkyls of B, Al and Ga, and of the decay of SiH4, Si2H6 and GeH4) missed its marks, as only 5 gave a saddle in PBE0. With ωB97M-V added for such saddles, 9 of the same cases give one, and ωB97M-V is off by a mean of 10 kJ/mol (6.3%), and most on Si2H6, whose saddle lies under its products. Its changes between like molecules are 83% off, and too few are clear for a verdict.", "from_the_separate_reactants_to_the_saddle_without_tunnelling": {"enthalpy_at_298_K_kJ_per_mol": {"ωB97M-V": 149.9, "PBE0-D3(BJ)": 162.0, "r²SCAN-D4": 146.1, "ωB97M(2)": 149.3}, "agreement": "The 4 values agree on its sign. They span 16 kJ/mol, or 11% of ωB97M-V's.", "its_parts_kJ_per_mol": {"ωB97M-V electronic energy": 147.0, "spin–orbit shift": -0.3, "PBE0-D3(BJ) zero-point energy": 12.8, "heating to 298 K": -9.6}, "PBE0-D3(BJ)_entropy_at_298_K_J_per_mol_K": -193, "ωB97M-V_Gibbs_energy_at_1_bar_kJ_per_mol": {"298 K": 207, "500 K": 245, "700 K": 281}, "D3(BJ)_dispersion's_part_of_PBE0's_value_kJ_per_mol": -16.8}, "saddle_in_PBE0-D3(BJ)": {"imaginary_wavenumber_cm⁻¹": 169, "breaking": [{"bond": "O–H", "length_Å": 1.065, "order": 0.54}, {"bond": "W–O", "length_Å": 2.202, "order": 0.42}], "forming": [{"bond": "O–H", "length_Å": 1.308, "order": 0.3}, {"bond": "W–O", "length_Å": 2.401, "order": 0.3}], "moving_hydrogen's_intrinsic_charge_e": 0.37, "centre's_intrinsic_charge_e": 2.02, "atoms_Å": "W 0.000 0.000 0.000; C 1.394 -0.451 -3.922; C 1.908 -0.006 -2.561; C 2.452 1.412 -2.636; C 2.966 -0.971 -2.057; O 0.809 -0.038 -1.660; H 0.660 0.253 -4.311; H 0.933 -1.437 -3.851; H 2.224 -0.508 -4.628; H 2.821 1.727 -1.662; H 1.674 2.106 -2.953; H 3.268 1.452 -3.360; H 3.247 -0.721 -1.036; H 2.585 -1.992 -2.073; H 3.850 -0.920 -2.694; C 3.033 2.962 1.434; C 2.731 1.464 1.484; C 2.211 1.117 2.872; C 4.011 0.700 1.174; O 1.779 1.209 0.471; H 2.133 3.544 1.646; H 3.401 3.244 0.445; H 3.792 3.230 2.173; H 1.412 1.802 3.156; H 1.813 0.106 2.891; H 3.010 1.204 3.611; H 4.776 0.896 1.929; H 4.402 1.006 0.202; H 3.816 -0.368 1.147; C -1.212 0.462 3.969; C -1.598 1.032 2.611; C -1.505 2.552 2.632; C -3.007 0.587 2.252; O -0.695 0.521 1.654; H -0.204 0.763 4.249; H -1.907 0.815 4.734; H -1.255 -0.626 3.941; H -1.888 2.983 1.705; H -2.106 2.956 3.448; H -0.473 2.874 2.779; H -3.267 0.907 1.245; H -3.079 -0.499 2.293; H -3.725 1.010 2.957; C -1.737 -2.197 -2.323; C -1.890 -2.400 -0.824; C -3.246 -1.982 -0.273; C -1.732 -3.893 -0.533; O -0.855 -1.698 -0.138; H -0.795 -2.638 -2.654; H -1.723 -1.145 -2.582; H -2.550 -2.691 -2.859; H -3.357 -0.907 -0.284; H -3.340 -2.333 0.756; H -4.049 -2.436 -0.858; H -0.836 -4.310 -0.988; H -1.700 -4.083 0.540; H -2.594 -4.422 -0.944; C 1.565 -3.476 0.262; C 1.419 -2.473 1.402; C 0.279 -2.808 2.360; C 2.718 -2.507 2.205; O 1.256 -1.167 0.875; H 1.502 -4.499 0.639; H 0.794 -3.324 -0.483; H 2.538 -3.349 -0.215; H -0.687 -2.723 1.876; H 0.401 -3.822 2.746; H 0.305 -2.119 3.205; H 2.707 -1.784 3.020; H 2.847 -3.503 2.634; H 3.578 -2.306 1.567; C -3.672 0.762 -2.134; C -2.346 1.409 -1.730; C -2.706 2.749 -1.082; C -1.511 1.653 -2.977; O -1.680 0.535 -0.821; H -4.339 0.669 -1.275; H -3.531 -0.225 -2.568; H -4.169 1.391 -2.874; H -1.851 3.414 -1.001; H -3.454 3.252 -1.699; H -3.150 2.592 -0.098; H -2.046 2.331 -3.646; H -0.557 2.100 -2.712; H -1.332 0.722 -3.513; O 0.057 2.366 -0.405; H 1.009 2.172 0.032; H -0.495 2.728 0.290"}}, "repeat_with_ωB97M-V's_structures": {"reaction": {"enthalpy_at_298_K_kJ_per_mol": {"ωB97M-V": 3.6, "PBE0-D3(BJ)": -2.2, "r²SCAN-D4": -5.6, "ωB97M(2)": 2.1}, "change_from_the_first_kJ_per_mol": {"ωB97M-V electronic energy": 2.3, "zero-point energy": -1.8}}, "barrier": {"enthalpy_at_298_K_kJ_per_mol": {"ωB97M-V": 152.1, "PBE0-D3(BJ)": 156.5, "r²SCAN-D4": 145.5, "ωB97M(2)": 151.8}, "change_from_the_first_kJ_per_mol": {"ωB97M-V electronic energy": 3.8, "zero-point energy": -2.0}}}, "rates": {"method": "Transition-state theory for this one path, with no tunnelling or recrossing, for a free precursor molecule in 100 Pa of the co-reactant. It's capped where the step or its reverse would outrun the collisions of hard spheres 5 Å across. Where the two bind by over about 90 kJ/mol, most of the precursor can be held as their complex, and reacts more slowly than this. It's the forward rate alone, in the high-pressure limit, so a small molecule at a reactor's pressure can be far slower, and a surface far faster. The rates aren't checked against measurements, and an error of 10 kJ/mol changes one 8-fold at 300 °C. The methods share their entropies, whose error can be tenfold too, and isn't in the spread.", "200 °C": {"log10_of_the_rate_per_s": {"ωB97M-V": -16.5, "PBE0-D3(BJ)": -17.8, "r²SCAN-D4": -16.0, "ωB97M(2)": -16.4}, "spread_across_methods_in_powers_of_ten": 1.8, "in_ωB97M-V": {"set_by": "the saddle", "ΔH_kJ_per_mol": 149, "log10_of_the_prefactor_of_exp(−ΔH/RT)_per_s": -0.1}}, "300 °C": {"log10_of_the_rate_per_s": {"ωB97M-V": -13.4, "PBE0-D3(BJ)": -14.5, "r²SCAN-D4": -13.1, "ωB97M(2)": -13.4}, "spread_across_methods_in_powers_of_ten": 1.4, "in_ωB97M-V": {"set_by": "the saddle", "ΔH_kJ_per_mol": 148, "log10_of_the_prefactor_of_exp(−ΔH/RT)_per_s": 0.1}}, "400 °C": {"log10_of_the_rate_per_s": {"ωB97M-V": -11.3, "PBE0-D3(BJ)": -12.2, "r²SCAN-D4": -11.0, "ωB97M(2)": -11.2}, "spread_across_methods_in_powers_of_ten": 1.2, "in_ωB97M-V": {"set_by": "the saddle", "ΔH_kJ_per_mol": 149, "log10_of_the_prefactor_of_exp(−ΔH/RT)_per_s": 0.3}}}, "species": [{"species": "W(OtBu)6", "name": "hexakis(tert-butoxo)tungsten", "formula": "C24H54O6W", "spin": "singlet", "starts_relaxed": {"by the learned potential": 56, "by DFT, until clearly higher": 1}, "in_PBE0-D3(BJ)": {"bonds_to_the_centre": [{"ligand": "OtBu", "count": 6, "distances_Å": {"W–O": 1.9}, "bond_order": 0.86, "relaxed_force_constant_N_per_m": 291, "ligand's_intrinsic_charge_e": -0.34}], "angles_degrees": {"O–W–O": [88, 89, 90, 91, 92, 177, 178]}, "centre's_charge_e": {"intrinsic": 2.0, "Bader": 3.28}, "dipole_moment_D": 0.39, "highest_filled_level_eV": -6.9, "orbital_gap_eV": 5.6, "zero_point_energy_kJ_per_mol": 1985.8, "entropy_at_298_K_J_per_mol_K": 988, "strongest_harmonic_infrared_bands_[cm⁻¹,km/mol]": [[536, 403], [996, 2089], [1210, 1038], [1263, 194], [3139, 412]], "atoms_Å": "W 0.000 0.000 0.000; C 1.638 -2.180 -2.756; C 1.666 -0.662 -2.653; C 1.381 -0.045 -4.015; C 3.010 -0.179 -2.125; O 0.640 -0.241 -1.772; H 0.708 -2.514 -3.216; H 1.713 -2.624 -1.765; H 2.471 -2.537 -3.365; H 1.394 1.044 -3.954; H 0.402 -0.362 -4.376; H 2.134 -0.358 -4.741; H 3.013 0.908 -2.046; H 3.200 -0.593 -1.135; H 3.812 -0.485 -2.799; C 3.121 2.869 0.290; C 2.036 2.205 1.125; C 1.094 3.254 1.704; C 2.659 1.384 2.245; O 1.314 1.338 0.272; H 2.678 3.400 -0.553; H 3.813 2.120 -0.097; H 3.684 3.583 0.894; H 0.721 3.919 0.925; H 0.243 2.768 2.177; H 1.614 3.859 2.448; H 3.267 2.019 2.891; H 3.293 0.602 1.826; H 1.880 0.914 2.845; C -0.884 0.792 4.081; C -1.585 0.370 2.796; C -2.634 1.399 2.400; C -2.225 -0.998 2.985; O -0.615 0.299 1.770; H -0.431 1.778 3.973; H -1.597 0.831 4.906; H -0.099 0.079 4.338; H -3.113 1.114 1.465; H -3.396 1.485 3.177; H -2.171 2.377 2.257; H -2.664 -1.343 2.053; H -1.484 -1.732 3.304; H -3.006 -0.947 3.746; C -2.188 -1.990 -2.367; C -2.482 -1.860 -0.879; C -3.678 -0.946 -0.647; C -2.752 -3.237 -0.289; O -1.345 -1.322 -0.229; H -1.351 -2.669 -2.524; H -1.931 -1.023 -2.795; H -3.060 -2.388 -2.891; H -3.439 0.072 -0.947; H -3.959 -0.935 0.407; H -4.537 -1.294 -1.223; H -1.907 -3.902 -0.469; H -2.918 -3.172 0.787; H -3.641 -3.677 -0.747; C 0.687 -3.618 1.029; C 1.636 -2.466 1.323; C 1.635 -2.154 2.813; C 3.050 -2.801 0.870; O 1.206 -1.322 0.615; H 1.022 -4.524 1.538; H -0.320 -3.374 1.367; H 0.645 -3.817 -0.043; H 0.648 -1.823 3.129; H 1.905 -3.045 3.384; H 2.352 -1.366 3.041; H 3.710 -1.948 1.036; H 3.438 -3.652 1.434; H 3.074 -3.055 -0.190; C -2.021 1.776 -2.893; C -1.460 2.359 -1.603; C -2.482 3.271 -0.941; C -0.183 3.129 -1.911; O -1.200 1.299 -0.698; H -2.948 1.233 -2.706; H -1.298 1.094 -3.339; H -2.231 2.575 -3.607; H -2.080 3.672 -0.009; H -2.736 4.105 -1.598; H -3.394 2.719 -0.712; H -0.389 3.903 -2.653; H 0.209 3.604 -1.015; H 0.580 2.457 -2.302"}}, {"species": "H2O", "name": "water", "formula": "H2O", "smiles": "O", "spin": "singlet"}, {"species": "W(OH)(OtBu)5", "name": "pentakis(tert-butoxo)(hydroxo)tungsten", "formula": "C20H46O6W", "spin": "singlet", "starts_relaxed": {"by the learned potential": 56, "by DFT, until clearly higher": 2}, "in_PBE0-D3(BJ)": {"bonds_to_the_centre": [{"ligand": "OH", "count": 1, "distances_Å": {"W–O": 1.961}, "bond_order": 0.76, "relaxed_force_constant_N_per_m": 262, "ligand's_intrinsic_charge_e": -0.44}, {"ligand": "OtBu", "count": 2, "distances_Å": {"W–O": 1.9}, "bond_order": 0.86, "relaxed_force_constant_N_per_m": 285, "ligand's_intrinsic_charge_e": -0.34}, {"ligand": "OtBu", "count": 2, "distances_Å": {"W–O": 1.887}, "bond_order": 0.88, "relaxed_force_constant_N_per_m": 321, "ligand's_intrinsic_charge_e": -0.32}, {"ligand": "OtBu", "count": 1, "distances_Å": {"W–O": 1.868}, "bond_order": 0.93, "relaxed_force_constant_N_per_m": 369, "ligand's_intrinsic_charge_e": -0.28}], "angles_degrees": {"O–W–O": [86, 87, 89, 90, 91, 92, 93, 94, 173, 177, 178]}, "centre's_charge_e": {"intrinsic": 2.01, "Bader": 3.27}, "dipole_moment_D": 0.55, "highest_filled_level_eV": -7.05, "orbital_gap_eV": 5.71, "zero_point_energy_kJ_per_mol": 1691.1, "entropy_at_298_K_J_per_mol_K": 902, "strongest_harmonic_infrared_bands_[cm⁻¹,km/mol]": [[545, 280], [999, 752], [1008, 764], [1031, 331], [1211, 951]], "atoms_Å": "W 0.000 0.000 0.000; O -1.146 -0.529 1.501; H -1.800 0.105 1.797; C 0.705 2.438 2.740; C 1.563 1.199 2.526; C 1.280 0.172 3.614; C 3.038 1.574 2.525; O 1.270 0.647 1.255; H 0.852 3.150 1.928; H 0.969 2.919 3.684; H -0.351 2.171 2.769; H 1.948 -0.685 3.521; H 0.252 -0.181 3.539; H 1.435 0.617 4.598; H 3.652 0.695 2.321; H 3.244 2.322 1.758; H 3.332 1.983 3.493; C -3.255 1.854 0.250; C -1.985 2.482 -0.311; C -2.056 2.577 -1.829; C -1.762 3.860 0.294; O -0.876 1.678 0.042; H -3.369 0.836 -0.121; H -3.221 1.833 1.342; H -4.131 2.435 -0.043; H -2.151 1.585 -2.265; H -1.149 3.040 -2.219; H -2.911 3.184 -2.134; H -2.579 4.532 0.027; H -1.704 3.797 1.381; H -0.828 4.285 -0.076; C -3.119 -1.054 -2.684; C -1.950 -1.649 -1.913; C -0.965 -2.299 -2.875; C -2.452 -2.641 -0.876; O -1.280 -0.588 -1.256; H -3.665 -1.840 -3.210; H -2.764 -0.332 -3.421; H -3.811 -0.550 -2.008; H -0.613 -1.564 -3.601; H -0.104 -2.683 -2.332; H -1.441 -3.122 -3.412; H -2.978 -3.464 -1.364; H -1.621 -3.044 -0.300; H -3.135 -2.151 -0.181; C 3.525 0.703 -1.435; C 2.214 1.324 -1.895; C 2.099 1.288 -3.411; C 2.082 2.750 -1.380; O 1.156 0.543 -1.380; H 3.604 -0.321 -1.804; H 3.569 0.684 -0.347; H 4.375 1.275 -1.814; H 2.163 0.259 -3.769; H 2.898 1.870 -3.873; H 1.139 1.702 -3.725; H 2.900 3.366 -1.758; H 1.138 3.187 -1.707; H 2.104 2.762 -0.291; C 2.795 -2.406 0.998; C 1.370 -2.833 0.677; C 1.380 -3.965 -0.338; C 0.621 -3.249 1.934; O 0.702 -1.729 0.092; H 3.321 -2.130 0.083; H 2.793 -1.544 1.662; H 3.335 -3.223 1.479; H 1.872 -3.646 -1.259; H 0.364 -4.281 -0.577; H 1.921 -4.824 0.062; H 1.116 -4.106 2.395; H 0.586 -2.430 2.650; H -0.406 -3.525 1.693"}}, {"species": "tBuOH", "name": "tert-butanol", "formula": "C4H10O", "smiles": "CC(C)(C)O", "spin": "singlet"}], "run_times": ["search over shapes, conformers and spins, with the learned potential OrbMol-v2, 4 runs (3 to 85 atoms): 13 to 3,334 s each on 4 vCPUs (AMD EPYC).", "PBE0-D3(BJ) relaxations and vibrations, in the DFT code, 2 runs (73 to 85 atoms): 127 to 152 s each on one H200.", "single points in four functionals, with PBE0's charges and bond orders, in the DFT code, 3 runs (73 to 88 atoms): 56 to 78 s each on one H200.", "PBE0-D3(BJ) relaxations and vibrations, in the DFT code, 2 runs (3 to 15 atoms): 7 to 30 s each on 4 vCPUs (AMD EPYC).", "single points in four functionals, with PBE0's charges and bond orders, in the DFT code, 4 runs (3 to 15 atoms): 9 to 65 s each on 4 vCPUs (AMD EPYC).", "PBE0 single points without and with spin–orbit coupling, in the DFT code, 3 runs (73 to 88 atoms): 87 to 91 s each on 32 vCPUs (AMD EPYC, Intel Xeon).", "PBE0 single points without and with spin–orbit coupling, in the DFT code, 2 runs (3 to 15 atoms): 3 to 5 s each on 4 vCPUs (AMD EPYC).", "search for the saddle point, with the learned potential OrbMol-v2 (88 atoms): 10,842 s on 4 vCPUs (AMD EPYC).", "PBE0-D3(BJ) saddle search and vibrations, in the DFT code (88 atoms): 92 s on one H200.", "ωB97M-V relaxation and vibrations, in the DFT code, with no result as it passed its time limit: 28,804 s on 32 vCPUs (Intel Xeon).", "ωB97M-V relaxation and vibrations, in the DFT code (85 atoms): 2,143 s on 60 vCPUs (Intel Xeon).", "single points in four functionals, with PBE0's charges and bond orders, in the DFT code, 4 runs (73 to 88 atoms): 61 to 92 s each on one H100.", "ωB97M-V relaxation and vibrations, in the DFT code (3 atoms): 12 s on 4 vCPUs (AMD EPYC).", "ωB97M-V relaxation and vibrations, in the DFT code (73 atoms): 1,681 s on 32 vCPUs (AMD EPYC).", "ωB97M-V relaxation and vibrations, in the DFT code (15 atoms): 60 s on 8 vCPUs (AMD EPYC).", "ωB97M-V saddle search, relaxations and vibrations, in the DFT code (88 atoms): 337 s on one H100."]}